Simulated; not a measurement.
{"formula": "AgCrTiS4", "space_group": "I2_12_12_1", "property": "phonon spectrum", "method": {"name": "harmonic phonons by finite displacements in r²SCAN", "program": "The DFT code for the forces and phonopy 4.13 for the interpolation, with our own scripts for the force constants and sums", "known_error": "In our tests of r²SCAN on magnetic insulators, mostly with a U, the highest optical frequency at Γ, without any longitudinal shift, was typically 1% from the measured one and at worst 35% (17 crystals), and the entropy, which lacks the spins' part, up to 22% too low (4)."}, "notes": ["The force constants are from frozen waves at 5 distinct wavevectors, on a superlattice that is at least 14 Å across. The softest waves were calculated again with more k-points.", "The sums over the modes are given whether or not the crystal survives to each temperature, and leave out anharmonicity, thermal expansion and the spins' part.", "An instability between the calculated wavevectors could be missed, as could a weak one to a uniform strain.", "The Debye temperature is that of a Debye spectrum with the same mean frequency, and can lie far from the usual one, which rests on the sound waves.", "Wavevectors q are in the reciprocal axes of the conventional cell.", "The remaining notes are on the crystal's structure and ground state.", "r²SCAN can choose the wrong magnetic order, or give one to a crystal that really has none."], "caution": "Some of these results are doubtful; see the notes after them.", "structure": {"cell": {"a": 7.219, "b": 7.323, "c": 10.188}, "sites": [["Ag", "4c", 0, 0.25, 0.1273], ["Cr", "4a", 0.4984, 0, 0.25], ["Ti", "4b", 0.25, 0.766, 0], ["S", "8d", 0.003, 0.4764, 0.5114], ["S", "8d", 0.2201, 0.2516, 0.7376]], "relaxed_in": "r²SCAN", "starting_structure": "a calculated one from the Materials Project"}, "values": {"has_imaginary_modes": false, "highest_frequency_cm-1": 393, "optical_frequencies_at_gamma_cm-1": [37, 72, 73, 82, 88, 88, 91, 92, 112, 130, 131, 140, 188, 196, 197, 222, 231, 231, 238, 238, 244, 252, 254, 259, 268, 272, 273, 273, 278, 284, 285, 329, 334, 342, 362, 362, 362, 384, 391], "frequencies_at_zone_boundary_cm-1": {"q = (0, 1/2, 1/2)": [36, 44, 51, 72, 72, 77, 81, 89, 92, 101, 133, 138, 153, 155, 158, 166, 181, 184, 195, 233, 234, 243, 245, 251, 253, 254, 255, 259, 266, 272, 295, 301, 307, 311, 339, 342, 343, 348, 350, 371, 374, 393], "q = (0, 0, 1)": [37, 53, 62, 63, 74, 78, 82, 88, 104, 127, 139, 146, 151, 152, 152, 167, 176, 200, 217, 229, 235, 244, 245, 249, 251, 253, 257, 273, 277, 278, 290, 306, 311, 314, 333, 334, 348, 355, 359, 360, 370, 380], "q = (1/2, 0, 1/2)": [46, 50, 60, 66, 74, 86, 87, 97, 105, 133, 135, 137, 150, 155, 163, 173, 175, 222, 229, 232, 234, 240, 244, 245, 251, 258, 261, 263, 274, 280, 283, 293, 300, 312, 329, 338, 343, 353, 353, 369, 382, 388], "q = (1/2, 1/2, 0)": [58, 58, 66, 68, 82, 84, 101, 102, 119, 129, 140, 142, 154, 156, 158, 161, 177, 178, 227, 231, 240, 244, 247, 248, 260, 261, 262, 263, 265, 267, 294, 296, 305, 313, 336, 339, 350, 352, 358, 362, 371, 374]}, "dispersion_cm-1": {"(ζ, 0, 0)": {"ζ = 0": [0, 0, 0, 37, 72, 73, 82, 87, 88, 91, 92, 112, 130, 131, 140, 188, 196, 197, 222, 231, 231, 238, 238, 244, 252, 254, 259, 268, 272, 273, 273, 278, 284, 285, 329, 334, 342, 362, 362, 362, 384, 391], "ζ = 1/2*": [41, 54, 59, 70, 75, 87, 89, 104, 110, 121, 129, 133, 139, 160, 161, 172, 184, 223, 224, 226, 233, 241, 244, 248, 253, 259, 262, 263, 273, 279, 281, 292, 304, 306, 335, 336, 338, 349, 363, 366, 380, 381], "ζ = 1": [37, 53, 62, 63, 74, 78, 82, 88, 104, 127, 139, 146, 151, 152, 152, 167, 176, 200, 217, 229, 235, 244, 245, 249, 251, 253, 257, 273, 277, 278, 290, 306, 311, 314, 333, 334, 348, 355, 359, 360, 370, 380]}, "(0, ζ, 0)": {"ζ = 0": [0, 0, 0, 37, 72, 73, 82, 87, 88, 91, 92, 112, 130, 131, 140, 188, 196, 197, 222, 231, 231, 238, 238, 244, 252, 254, 259, 268, 272, 273, 273, 278, 284, 285, 329, 334, 342, 362, 362, 362, 384, 391], "ζ = 1/2": [36, 53, 57, 70, 73, 81, 84, 84, 101, 104, 118, 134, 146, 152, 154, 179, 181, 188, 203, 233, 233, 241, 245, 249, 253, 256, 260, 263, 265, 274, 289, 303, 305, 311, 338, 338, 346, 347, 358, 370, 377, 385], "ζ = 1": [37, 53, 62, 63, 74, 78, 82, 88, 104, 127, 139, 146, 151, 152, 152, 167, 176, 200, 217, 229, 235, 244, 245, 249, 251, 253, 257, 273, 277, 278, 290, 306, 311, 314, 333, 334, 348, 355, 359, 360, 370, 380]}, "(0, 0, ζ)": {"ζ = 0": [0, 0, 0, 37, 72, 73, 82, 87, 88, 91, 92, 112, 130, 131, 140, 188, 196, 197, 222, 231, 231, 238, 238, 244, 252, 254, 259, 268, 272, 273, 273, 278, 284, 285, 329, 334, 342, 362, 362, 362, 384, 391], "ζ = 1/2*": [38, 41, 55, 73, 74, 77, 80, 83, 92, 106, 112, 125, 140, 142, 156, 186, 191, 197, 227, 231, 232, 236, 239, 247, 254, 259, 261, 270, 271, 274, 280, 289, 291, 310, 329, 339, 342, 353, 362, 366, 381, 388], "ζ = 1": [37, 53, 62, 63, 74, 78, 82, 88, 104, 127, 139, 146, 151, 152, 152, 167, 176, 200, 217, 229, 235, 244, 245, 249, 251, 253, 257, 273, 277, 278, 290, 306, 311, 314, 333, 334, 348, 355, 359, 360, 370, 380]}}, "density_of_states": {"bin_width_cm-1": 20, "percent_of_modes": [0, 1, 4, 7, 7, 4, 5, 6, 5, 4, 2, 7, 12, 8, 5, 4, 4, 7, 5, 3]}, "mean_frequency_cm-1": 216, "mean_frequency_by_element_cm-1": {"Ag": 95, "Cr": 214, "Ti": 176, "S": 257}, "debye_temperature_of_the_mean_frequency_K": 415, "widest_gap_cm-1": 12, "branch_groups": [{"branches": 34, "range_cm-1": [0, 317], "kinetic_energy_percent": {"S": 51, "Ag": 17, "Cr": 16, "Ti": 15}}, {"branches": 8, "range_cm-1": [329, 393], "kinetic_energy_percent": {"S": 82}}], "zero_point_energy_meV_per_atom": 40.3, "vibrational_free_energy_meV_per_atom": {"50 K": 40, "100 K": 37, "200 K": 21, "298 K": -4, "600 K": -123, "1000 K": -339}, "vibrational_entropy_J_per_K_mol_atoms": {"50 K": 3.0, "100 K": 9.0, "200 K": 20.4, "298 K": 28.9, "600 K": 45.4, "1000 K": 57.9}, "isochoric_heat_capacity_J_per_K_mol_atoms": {"50 K": 5.4, "100 K": 12.5, "200 K": 20.0, "298 K": 22.4, "600 K": 24.3, "1000 K": 24.7}, "isochoric_specific_heat_at_298_K_J_per_g_K": 0.468, "mean_on_site_force_constant_N_per_m": {"Ag": 78, "Cr": 162, "Ti": 114, "S": 139}, "rms_displacement_along_one_axis_at_298_K_Å": null, "rms_displacement_along_one_axis_at_0_K_Å": null, "rms_displacement_by_axis_at_298_K_Å": null}, "ground_state": {"method": "r²SCAN", "program": "dft", "energy_above_hull_meV_per_atom": 4, "magnetic_order": "antiferromagnetic"}, "notes_on_the_results": {"notes": ["With so small a gap the electrons are smeared by 0.15 eV, as a metal's are, which can put some of them across it.", "The band gap in r²SCAN is too small for Born charges, so the LO–TO splitting is left out near Γ, and the top of each band of modes may be too low. So may the highest frequency, and any gap between the bands may be too wide or not be real.", "No mode is imaginary at the wavevectors that were calculated. Between them the interpolation dips to 19i cm⁻¹ in a few modes, which is probably its own error. Calculated directly at q = (0, 1/2, 0), where it gave 19i, the lowest mode is 36 cm⁻¹.", "The zone's boundary is listed only where a wave doubles the cell. The softest mode there has 62% of its kinetic energy on Ti and 25% on S, and moves the atoms mostly along a. Ti moves furthest.", "The displacements are unsettled and may be far off, and the sums at 50 to 200 K are less sure than the rest, since they rest on the longest waves, which the interpolation makes too soft.", "The forces are those of its calculated antiferromagnetic order at 0 K.", "The dispersion's lines are in the reciprocal axes of the conventional cell, and run from Γ up to the wave that doubles the primitive cell. A point with * is interpolated, which is least sure for the lowest branches, and can make a real mode imaginary. Here the interpolation may well make the lowest modes too soft. Without the LO–TO splitting, its longitudinal modes may be too low at ζ = 0, and any interpolated point is less sure.", "The remaining notes are on the crystal's structure and ground state.", "The crystal's relaxation began in space group C2 with 14 atoms in the primitive cell, and ended within 0.03 Å of the higher symmetry of space group I2_12_12_1.", "Calculated moments can open a gap as narrow as this crystal's in one that is really a metal, as r²SCAN's do in TaSe₂, though a real gap may also be wider."]}, "run_times": {"this_property": ["r²SCAN single point, 145 runs (spin-polarised): from 92 s (28 atoms, 108 k-points) to 16 min (56 atoms, 128 k-points) on 16 vCPUs, summing to 14 h.", "phonopy, phonon spectrum and thermal properties from given force constants (14 atoms): 3 s on 4 vCPUs (Intel Xeon).", "phonopy, phonon density of states from given force constants (14 atoms): 2 s on 4 vCPUs (Intel Xeon).", "phonopy, phonon dispersion from given force constants (14 atoms): 2 s on 4 vCPUs (Intel Xeon).", "Together these used 230 vCPU-hours."]}}